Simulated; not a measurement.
{"film": "amorphous In–Ga–Zn oxide (In:Ga:Zn = 1:3:6)", "defect": "an oxygen vacancy", "series": "Oxygen vacancies in amorphous In–Ga–Zn oxide (In:Ga:Zn = 1:3:6), from site to site", "method": "Plane-wave PAW DFT in our DFT code, at the one k-point (¼, ¼, ¼) and at the film's own fixed lattice. r²SCAN found the structures, with the middle of a smooth cutoff at 330 eV in the searches and then at 540 eV. HSE06, DD-PBE0 and HISS are single points at those structures, at 510 eV. DD-PBE0 has 1/ε∞ = 0.288 of exact exchange, by the film's calculated ε∞, and HISS is a double range-separated hybrid. An even number of electrons was relaxed without spin, and then tested for a lower magnetic state in r²SCAN, but in the hybrids only at saddles with a narrow gap. \"HSE06, relaxed\" is no single point, but has each structure converged again in HSE06. At each charge DFT relaxed starting structures about the site, and for a full shell that stayed there a learned potential proposed more. The lowest form at the site was taken, which needn't be the lowest in the cell. Where hops were searched, it then settled, step by step, into any lower minimum that it reaches with its electrons kept, either over less than 0.2 eV or, if that minimum is no hop away, by a way no higher than its lowest hop. Values are for the settled form unless they say otherwise. A vacancy lies at that O site of the perfect film which is left over when all O are matched to those by the least movement, so it can move while trapped electrons stay on some of the same metals. An ionised one often settles at another site, and its main level then includes that move. Annealing, which wasn't done, would let an ionised one find lower sites and the glass close up further about it, and so raise its levels. A formation energy has the Fermi level at the conduction edge, counts O from ½O₂ and H from ½H₂ at rest, and has Kumagai and Oba's correction for a charge's images. A level (q/q′) is the Fermi level at which those charges tie. Levels are counted from the same method's conduction edge in the perfect cell, with its atoms at rest, so a negative one is in the gap and a positive one in the band. That edge is at Γ, from a 2×2×2 mesh. Electrons that spread over more than a quarter of the atoms are the band's, and give no value. Atoms' shares and charges, lengths and harmonic wavenumbers are r²SCAN's. A free energy adds the ideal gas and three modes for each atom that comes or goes, and no other change in the film's vibrations or edges. To see whether the glass itself had relaxed, each full shell's form was undone, with any missing O put back in the best of up to 25 holes. A form one hop away wasn't, and may include such a gain. It's the end of one of the lowest few hops, and others may end lower. In, Ga and Zn count as bonded to O within 2.65, 2.35 and 2.5 Å, and to H within 2.45, 2.2 and 2.25. A bond to O is broken or made if it passes that by 0.15 Å on both sides. Coordinates are in Å from the O, the vacant site, the H or the middle of two H.", "film's_making": "The film is modelled by 8 cubic, periodic and stoichiometric cells of 154 atoms, with no surface and no hydrogen of their own. A learned potential cooled each from a melt, at 10 K/ps from 1,900 to 700 K, at no pressure. r²SCAN relaxed the cells to zero pressure, though a cube keeps a shear stress of about 1 GPa, and aged them: it put a vacancy (neutral, and +2) or a proton at each O, or a hydride beside each metal atom, relaxed, undid that and relaxed again, and kept any form that was over 0.04 eV lower with no O–O or metal–metal bond. A wider search can still find lower ones. A sputtered or ALD film isn't made so, and its structure may differ.", "known_errors": "At 34 sites r²SCAN's search was repeated with twice the effort and another seed. Of their 60 forms, 49 kept their energy within 0.05 eV. Seven came out lower, by up to 0.4 eV (about 30% of r²SCAN's gap), and four higher, by up to 0.75. Forms in five compositions were relaxed again in cells eight times as large, in r²SCAN at the lower cutoff and with no new search. Some bare vacancies then gave their electrons to the band, and fell by 0.4 to 1.5 eV (30% of r²SCAN's gap or more), so the small cell can hold forms that a film wouldn't. They were all three neutral ones whose filled level lay within 0.3 eV of the conduction edge, three of 13 from there to 0.7, and seven of nine at +1 within 0.6, but none of 13 deeper forms. With electrons kept at the defect, 39 levels moved by 0.05 eV (root mean square; 4% of that gap), and 81 formation energies by 0.06, but 20 others, in which more than five atoms move over 0.5 Å, by 0.18 (15%). At the same structures, 16 r²SCAN levels differed in VASP by 0.04 eV, and 40 formation energies by 0.07 (root mean squares; 3 and 5% of the gap). From each method's conduction edge, 29 levels lay on average 0.57 eV higher in r²SCAN than in the RPA with G₀W₀'s edge, and 0.40 higher in HSE06 (19 and 14% of G₀W₀'s gap). DD-PBE0's and HISS's differed from the RPA's by 2 and 5% of it (root mean squares), though their gaps are 17% wider. Where the ionised vacancy barely stays at its site, how far it settles depends on the search. ", "lab_check": "We found no measured thermodynamic level or formation energy of this defect in an amorphous film, so those and their trends with composition are unchecked. In crystalline ZnO, each method makes the vacancy deep, with no stable +1 charge, as is observed. Its filled level's depth there was 32% (1.0 eV) less than its absorption peak's energy in HSE06, which misses our bar of 0.8 eV, and 9 to 11% less in DD-PBE0 and HISS. With no bar set, 53 neutral vacancies' filled levels in amorphous InGaZnO₄ were compared with the mean optical depths of states in two sorts of transistor, which were put down to vacancies only by comparison with DFT. On average HSE06's were 17 and 31% too shallow, DD-PBE0's 36 and 13% too deep, and HISS's within 15%. HSE06's gap of amorphous InGaZnO₄ is 21% under measured ones, and DD-PBE0's and HISS's are 8 to 9% over.", "cell": {"atoms": "In7 Ga21 Zn42 O84", "side_Å": 12.43, "film's_density_g/cm³": 5.44}, "site": "cell 6, site 124 (GaZn2), an O that was chosen at random, apart from its cell's others", "that_O_in_the_perfect_film": {"its_metals_(and_how_many_O_each_has)": "Ga at 1.82 Å (4 O), Zn at 1.91 Å (4 O), Zn at 1.97 Å (4 O)", "Bader_charge_e": -1.32, "electron's_potential_energy_over_the_mean_at_O_eV": 0.54, "atoms_within_3.5_Å_xyz": "O 0.00 0.00 0.00; Ga 1.51 -0.95 0.38; Zn -1.62 0.42 0.92; Zn -0.90 0.58 -1.65; O 2.67 -0.25 -0.96; Ga 2.11 1.44 -1.34; O -2.60 1.05 -0.70; O 0.72 1.46 -2.52; O -0.18 -2.42 1.79; O 2.41 -0.30 1.86; O 1.83 2.51 0.15; O -2.52 -1.12 1.70; O 1.86 -2.69 -0.01; O -0.93 -0.68 -3.14; Zn 2.34 1.59 1.82; O -1.75 1.79 2.31"}, "cell's_gap_eV": {"r²SCAN": 1.45, "HSE06": 2.62, "DD-PBE0": 3.69, "HISS": 3.51, "HSE06, relaxed": 2.67}, "calculated_static_permittivity_in_the_correction": 11.7, "charges": [{"charge": "+2", "starting_structures": "28, of which 2 went to another place or bonding", "has_settled_at_another_O_site": {"its_metals_(and_how_many_O_each_has)": "Ga at 1.83 Å (4 O), Zn at 1.94 Å (4 O), Zn at 2.09 Å (4 O), Zn at 2.41 Å (5 O)", "Bader_charge_e": -1.32, "electron's_potential_energy_over_the_mean_at_O_eV": 0.24}, "from_the_chosen_site_Å": 3.02, "film's_change": {"furthest_move": "O by 1.95 Å", "move_over_0.5_Å": "9 O, 4 Zn, 1 In and 1 Ga", "bonds_broken": "1 In–O, 1 Ga–O and 6 Zn–O", "bonds_made": "2 In–O, 3 Ga–O and 5 Zn–O"}, "atoms_within_3.5_Å_xyz": "Zn -0.81 1.06 1.08; O 0.25 1.88 -0.45; Ga 1.73 -1.38 0.78; O 2.19 -0.37 -0.82; Ga 1.91 1.40 -1.04; O 0.88 -2.56 -0.37; O -2.36 1.38 -0.03; Zn -2.66 -0.29 -0.86; O 0.20 -1.97 2.02; Zn -0.30 -2.07 -1.93; O 2.23 -0.03 1.98; O -1.82 -0.10 2.44; O -2.46 -2.05 -0.06; O -1.59 -0.83 -2.67; O 0.17 2.24 2.35; Zn -1.34 2.86 -0.95", "formation_energy_eV": {"r²SCAN": 3.1, "HSE06": 3.43, "DD-PBE0": 4.38, "HISS": 4.49, "HSE06, relaxed": 3.48}, "of_which_the_images'_correction_in_r²SCAN_eV": 0.34, "a_lower_form_one_hop_away": {"hop": "the vacancy moves", "barrier_in_r²SCAN_eV": 0.29, "formation_energy_eV": {"r²SCAN": 2.79, "HSE06": 3.24, "DD-PBE0": 4.24, "HISS": 4.5}}, "formation_energy_at_the_chosen_site,_before_it_settles_eV": {"r²SCAN": 3.77, "HSE06": 4.17, "DD-PBE0": 5.15, "HISS": 5.37, "HSE06, relaxed": 4.21}}, {"charge": "+1", "starting_structures": "6, of which 4 gave electrons to the conduction band", "trapped_electrons": {"of_the_highest_filled_level": "Zn with 3 O has 23% (and gains 0.27 e), Ga with 4 O has 18% (and gains 0.32 e)", "closest_of_those_metals": "Zn–Ga at 3.28 Å, against 3.46 in the perfect film"}, "film's_change": {"furthest_move": "Zn by 0.96 Å", "move_over_0.5_Å": "1 Zn and 1 O", "bonds_made": "1 Zn–O"}, "trapped_electrons'_Kohn–Sham_level_eV": {"r²SCAN": -0.53, "HSE06": -1.02, "DD-PBE0": -1.95, "HISS": -1.51, "HSE06, relaxed": -1.17}, "formation_energy_eV": {"r²SCAN": 4.2, "HSE06": 4.39, "DD-PBE0": 4.94, "HISS": 5.3, "HSE06, relaxed": 4.42}, "of_which_the_images'_correction_in_r²SCAN_eV": 0.14}, {"charge": "0", "starting_structures": "34, of which 4 gave electrons to the conduction band", "trapped_electrons": {"of_the_highest_filled_level": "Ga with 3 O has 20% (and gains 0.73 e), Zn with 3 O has 19% (and gains 0.46 e)", "closest_of_those_metals": "Ga–Zn at 2.56 Å, against 3.46 in the perfect film"}, "film's_change": {"furthest_move": "Zn by 0.93 Å", "move_over_0.5_Å": "3 Zn, 1 In and 3 O", "bonds_broken": "1 In–O and 1 Zn–O", "bonds_made": "1 In–O and 2 Zn–O"}, "atoms_within_3.5_Å_xyz": "Zn -0.99 0.33 0.78; Ga 1.28 -0.83 0.53; O -2.21 1.05 -0.58; O 2.31 -0.35 -1.01; Ga 2.02 1.42 -1.37; Zn -1.30 1.11 -2.29; O 1.71 2.45 0.14; O 0.65 1.52 -2.58; O -2.51 -1.06 1.52; O 2.59 -0.25 1.87; O -1.61 1.72 2.20; O 1.78 -2.65 0.51; O -0.42 -2.67 1.85; Zn 2.26 1.68 1.86; O -0.99 -0.63 -3.20", "trapped_electrons'_Kohn–Sham_level_eV": {"r²SCAN": -1.07, "HSE06": -1.8, "DD-PBE0": -2.77, "HISS": -2.42, "HSE06, relaxed": -1.8}, "formation_energy_eV": {"r²SCAN": 3.75, "HSE06": 3.63, "DD-PBE0": 3.71, "HISS": 4.12, "HSE06, relaxed": 3.63}}], "level_(+2/0)_from_the_conduction_edge_eV": {"r²SCAN": 0.33, "HSE06": 0.1, "DD-PBE0": -0.33, "HISS": -0.19, "HSE06, relaxed": 0.08}, "that_level_with_the_lower_forms_one_hop_away_eV": {"r²SCAN": 0.48, "HSE06": 0.19, "DD-PBE0": -0.26, "HISS": -0.19}, "stable_charge_at_the_conduction_edge,_before_any_hop": {"r²SCAN": "+2", "HSE06": "+2", "DD-PBE0": "0", "HISS": "0", "HSE06, relaxed": "+2"}, "those_methods_agree_on_it": false, "levels_with_every_charge_at_the_chosen_site_eV": {"(+2/0)": {"r²SCAN": -0.01, "HSE06": -0.27, "DD-PBE0": -0.72, "HISS": -0.63, "HSE06, relaxed": -0.29}, "(+2/+1)": {"r²SCAN": 0.42, "HSE06": 0.23, "DD-PBE0": -0.2, "HISS": -0.08, "HSE06, relaxed": 0.21}, "(+1/0)": {"r²SCAN": -0.45, "HSE06": -0.76, "DD-PBE0": -1.23, "HISS": -1.18, "HSE06, relaxed": -0.79}}, "correlation_energy_U_there,_the_second_electron's_level_less_the_first's_eV": {"r²SCAN": -0.87, "HSE06": -0.99, "DD-PBE0": -1.02, "HISS": -1.1, "HSE06, relaxed": -1.0}, "notes": ["At charge +2, the film doesn't go back once the defect is undone, but in r²SCAN stays 0.76 eV over where it began.", "At charge +1, in r²SCAN, the highest filled level lies over the conduction edge or within 0.6 eV of it, so in a larger cell the band may take its electrons."], "note_on_the_runs": "A run of rough relaxations has up to four, with the time of all and the steps of the longest.", "run_times": ["rough r²SCAN relaxations of a search, in our DFT code, 48 runs (153 to 154 atoms): 48 to 756 s each on 8 vCPUs (AMD EPYC, Intel Xeon).", "relaxations with a learned potential, and not DFT, 2 runs (153 atoms): 3 s each on one shared H100.", "r²SCAN relaxation and single point, in our DFT code, 7 runs (153 to 154 atoms): 176 to 246 s each on 8 vCPUs (AMD EPYC).", "single points in HSE06, DD-PBE0, HISS, with the search for lower states, in our DFT code, 5 runs (153 to 154 atoms): 39 to 93 s each on one H200.", "HSE06 relaxation and single point, in our DFT code, 5 runs (153 to 154 atoms): 23 to 37 s each on one H200.", "rough r²SCAN relaxations of a search, in our DFT code, 3 runs (153 atoms): 219 to 319 s each on 4 vCPUs (AMD EPYC).", "the molecule O₂ in each method, in our DFT code (2 atoms): 270 s on 8 vCPUs (AMD EPYC).", "r²SCAN force constants by finite differences, in our DFT code (154 atoms): 187 s on 8 vCPUs (AMD EPYC).", "single points in r²SCAN, HSE06, DD-PBE0, HISS, with the search for lower states, in our DFT code (154 atoms): 112 s on one H200.", "single points in HSE06, with the search for lower states, in our DFT code (154 atoms): 38 s on one H200."]}